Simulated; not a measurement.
{"formula": "BaPd3Bi2", "space_group": "C2/m", "property": "relaxed structure and formation energy", "method": {"name": "r²SCAN", "program": "dft", "known_error": "On compounds other than oxides and halides in our tests, it missed measured formation enthalpies by 0.06 eV per atom and volumes by 1.6% on average. Its competing phases and elements may have used any of our builds. Put on one zero, their energies agreed within 0.13 meV per atom in nine of ten, but about one magnetic run in fifty ended in another state."}, "notes": ["A learned potential took the relaxation's first steps, and DFT finished it. No distortion of lower symmetry was looked for, except any that an order of spins or orbitals brings, so the crystal may be unstable against one.", "The values with spin–orbit coupling rest on a further run, with no atom moved. All the others leave it out. In our tests on four compounds of Pb, formation energies lay 0.12 eV per atom below measured enthalpies on average without the coupling, and 0.03 below with it.", "The hull is built from a list of measured and predicted phases of these elements, in the same method. Most of those were relaxed by a learned potential and then loosely by DFT, which in a few left the potential's cell as it was.", "In our tests the cohesive energies of 22 transition metals missed by 0.4 eV per atom on average, and a compound carries its elements' errors in proportion.", "Without spin–orbit coupling, which lowers free atoms of Tl, Pb, Bi and Po, the cohesive energy is too high.", "The states at the Fermi level are averaged over about 0.1 eV.", "A label such as Ba1 counts that element's sites, in the structure's order.", "The formation energy is relative to bcc Ba, fcc Pd (ferromagnetic in r²SCAN, unlike the real metal; the moments lower that metal by about 10 meV per Pd atom) and rhombohedral Bi.", "Our list of phases has no other structure of this formula, so none was compared."], "structure": {"cell": {"a": 17.974, "b": 4.603, "c": 10.982, "beta": 106.27}, "sites": [["Ba", "2a", 0, 0, 0], ["Ba", "4i", 0.157, 0, 0.705], ["Pd", "2d", 0, 0.5, 0.5], ["Pd", "4i", 0.0484, 0, 0.3706], ["Pd", "4i", 0.201, 0, 0.3518], ["Pd", "4i", 0.346, 0, 0.0478], ["Pd", "4i", 0.3639, 0, 0.8032], ["Bi", "4i", 0.203, 0, 0.0989], ["Bi", "4i", 0.3449, 0, 0.5434], ["Bi", "4i", 0.4848, 0, 0.2396]], "relaxed_in": "r²SCAN", "before_relaxation": {"source": "a calculated one from the Alexandria database", "space_group": "C2/m", "cell": {"a": 18.087, "b": 4.631, "c": 11.115, "beta": 106.17}, "sites": [["Ba", "2a", 0, 0, 0], ["Ba", "4i", 0.1571, 0, 0.7039], ["Pd", "2d", 0, 0.5, 0.5], ["Pd", "4i", 0.0473, 0, 0.3742], ["Pd", "4i", 0.1997, 0, 0.3486], ["Pd", "4i", 0.348, 0, 0.0499], ["Pd", "4i", 0.3644, 0, 0.8044], ["Bi", "4i", 0.2033, 0, 0.0967], ["Bi", "4i", 0.3426, 0, 0.5431], ["Bi", "4i", 0.4859, 0, 0.241]]}}, "values": {"formation_energy_eV_per_atom": -0.573, "energy_above_hull_meV_per_atom": 24, "cohesive_energy_eV_per_atom": 3.72, "band_gap_eV": 0.0, "states_at_fermi_level_per_eV_per_atom": 0.49, "unenhanced_sommerfeld_coefficient_mJ_per_K2_per_mol_of_atoms": 1.15, "density_g_per_cm3": 9.99, "volume_Å3_per_atom": 24.23, "magnetic_order": "none", "formation_energy_with_spin_orbit_eV_per_atom": -0.535, "band_gap_with_spin_orbit_eV": 0.0, "states_at_fermi_level_with_spin_orbit_per_eV_per_atom": 0.5, "dimensions_of_bonding": 3, "is_polar": false, "nearest_neighbours_Å": {"Pd–Bi": 2.78, "Ba–Bi": 3.5, "Ba–Pd": 3.55}, "neighbours": {"Ba1": "6 Bi (2 at 3.50 and 4 at 3.56 Å) and 10 Pd (4 at 3.60, 4 at 3.75 and 2 at 3.92 Å)", "Ba2": "9 Pd at 3.55 to 3.84 Å and 6 Bi (2 at 3.56, 2 at 3.61 and 2 at 3.64 Å) [2 more Bi at 4.17 to 4.23 Å]", "Pd1": "4 Bi (2 at 2.80 and 2 at 2.96 Å), 4 Pd at 2.96 Å and 4 Ba at 3.84 Å", "Pd2 and Pd5": "4 Bi at 2.78 to 2.98 Å, 3 Pd at 2.79 to 2.96 Å and 3 Ba at 3.55 to 3.92 Å [more Pd from 3.62 Å]", "Pd3": "4 Bi (1 at 2.79, 2 at 2.80 and 1 at 2.84 Å), 3 Pd (1 at 2.81 and 2 at 2.91 Å) and 2 Ba at 3.62 Å", "Pd4": "4 Bi (2 at 2.78 and 2 at 2.81 Å), 1 Pd at 2.79 Å and 4 Ba (2 at 3.57 and 2 at 3.75 Å)", "Bi1": "6 Pd at 2.78 to 2.94 Å and 3 Ba (1 at 3.50 and 2 at 3.64 Å) [1 more Ba at 4.17 Å]", "Bi2": "7 Pd at 2.78 to 2.98 Å, 1 Bi at 3.31 Å and 2 Ba at 3.56 Å [1 more Ba at 4.23 Å]", "Bi3": "5 Pd (3 at 2.78, 1 at 2.80 and 1 at 2.89 Å), 1 Bi at 3.31 Å and 4 Ba (2 at 3.56 and 2 at 3.61 Å)"}, "lowest_mixture_of_other_formulas": [{"formula": "BaPd2Bi2", "space_group": "P2_1/m", "share_of_atoms": 0.694, "formation_energy_eV_per_atom": -0.698, "structure_is_from": "the Materials Project"}, {"formula": "Pd5Bi", "space_group": "C2/m", "share_of_atoms": 0.167, "formation_energy_eV_per_atom": -0.195, "structure_is_from": "Alexandria"}, {"formula": "BaPd3Bi", "space_group": "I4_1md", "share_of_atoms": 0.139, "formation_energy_eV_per_atom": -0.578, "structure_is_by_analogy": true}], "energy_above_that_mixture_meV_per_atom": 24}, "notes_on_the_results": {"notes": ["The relaxed crystal is itself among the listed phases, one from Alexandria.", "No lower state came from starting with parallel or opposed spins."]}, "run_times": {"relaxation_and_ground_state": ["The learned potential PET-MAD, first guess at the structure, which DFT may not use (18 atoms): 18 s on 4 vCPUs (AMD EPYC).", "r²SCAN single point, 13 runs (18 atoms): from 37 s (25 k-points, spin-polarised) to 2.6 min (96 k-points, spin-polarised, light settings) on 4 vCPUs, summing to 21 min.", "r²SCAN relaxation (18 atoms, 96 k-points, 5 steps): 1.8 min on 4 vCPUs (Intel Xeon 6975P-C).", "r²SCAN single point with band energies (18 atoms, 120 k-points, bands at 138 k-points): 4.7 min on 4 vCPUs (Intel Xeon).", "r²SCAN single point with density of states (18 atoms, 60 k-points, 480-point k-mesh for the density of states): 85 s on 4 vCPUs (Intel Xeon 6975P-C).", "r²SCAN+SOC single point with density of states (18 atoms, 60 k-points, 480-point k-mesh for the density of states): 7 s on one H100 GPU.", "Together these used 2.0 vCPU-hours and 7 s of an H100."]}}